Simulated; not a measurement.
{"formula": "LiCa2InGe2", "space_group": "Pnma", "property": "Bader charges", "method": {"name": "r²SCAN, with Bader's analysis of the density", "program": "our DFT code", "known_error": "In our tests on over 100 crystals, our DFT code's and VASP's mean charges of an element differed by 0.01 e in the median, and by about 0.3 e at most, in perchlorates, where our DFT code's match a calculation with all the electrons."}, "notes": ["Sites are numbered by element in the order of the structure's list, and are given only where an element's atoms differ by 0.05 e or more.", "A Bader charge is not an oxidation state: in a salt it's usually smaller, and in an alloy it also counts how the atoms share the space.", "Our own script averages the atoms' charges, and gives any maximum of the density on a bond between two like atoms of a non-metal or metalloid to those atoms."], "caution": "The crystal's structure or ground state is in some doubt; see the notes after the results.", "structure": {"cell": {"a": 7.234, "b": 4.423, "c": 16.834}, "sites": [["Li", "4c", 0.0132, 0.25, 0.0671], ["Ca", "4c", 0.0094, 0.25, 0.7797], ["Ca", "4c", 0.1571, 0.25, 0.5625], ["In", "4c", 0.1587, 0.25, 0.3464], ["Ge", "4c", 0.2289, 0.25, 0.9363], ["Ge", "4c", 0.2765, 0.25, 0.1861]], "relaxed_in": "r²SCAN", "starting_structure": "a measured one from the Crystallography Open Database"}, "values": {"mean_charges_e": {"Li": 0.85, "Ca": 1.36, "In": -0.08, "Ge": -1.75}, "charges_of_unlike_sites_e": {"Ge1": -1.79, "Ge2": -1.7}, "mean_basin_volumes_Å3": {"Li": 3.9, "Ca": 14.8, "In": 26.7, "Ge": 37.2}}, "ground_state": {"method": "r²SCAN", "program": "our DFT code", "energy_above_hull_meV_per_atom": 0, "magnetic_order": "none"}, "notes_on_the_results": {"notes": ["The remaining notes are on the crystal's structure and ground state.", "In r²SCAN, a gap as narrow as this crystal's is often half the real one, or less."]}, "run_times": {"this_property": ["Our DFT code, r²SCAN single point with Bader charges (24 atoms, 80 k-points): 17 s on 16 vCPUs (AMD EPYC)."]}}